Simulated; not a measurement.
{"formula": "Cs2LiNpCl6", "space_group": "Fm-3m", "property": "magnetic ground state among collinear orders", "method": {"name": "r²SCAN+U (U = 1 eV on Np)", "program": "dft", "known_error": "Our tests don't give its error for the magnetic order of a compound of Np or Pu, and it can choose the wrong order, or give one to a crystal that really has none."}, "notes": ["The moments are spins alone, and a site's is that within a sphere whose radius is about 0.4 of its atom's shortest bond.", "The values with spin–orbit coupling rest on a further run, with no atom moved and the spins started along c. All the others leave it out. A small change in an actinide's spin doesn't show that the coupling matters little.", "The moments on neptunium are the spins alone, without the orbital moment, which opposes the spin and is usually as large or larger. The real moments on neptunium, and their order, may be quite different, or they may vanish.", "With spin–orbit coupling a gap in r²SCAN+U is usually too narrow, so it needn't be nearer the real one than the gap without."], "caution": "Some of these results are doubtful; see the notes after them.", "values": {"magnetic_order": "ferromagnetic", "kind_of_order_is_decided_in_this_method": false, "net_moment_μB_per_formula_unit": 4.0, "magnetisation_T": 0.15, "site_moments_μB": {"Np": 3.69}, "with_spin_orbit": {"sizes_of_spin_moments_μB": {"Np": 3.56}, "net_spin_moment_μB_per_formula_unit": 3.88}, "without_it_on_the_same_k_points": {"sizes_of_spin_moments_μB": {"Np": 3.69}, "net_spin_moment_μB_per_formula_unit": 4.0}, "list_of_orders": [{"order": "spins opposed in 2/3 of the Np–Np pairs at 7.52 Å and 1/3 at 7.56 Å", "energy_meV_per_magnetic_atom": -0.1}, {"order": "parallel spins", "energy_meV_per_magnetic_atom": 0}, {"order": "spins opposed in 2/3 of the Np–Np pairs at 7.52 Å and 2/3 at 7.56 Å", "energy_meV_per_magnetic_atom": 0.0}, {"order": "spins opposed in none of the Np–Np pairs at 7.52 Å and all at 7.56 Å", "energy_meV_per_magnetic_atom": 0.0}]}, "structure": {"cell": {"a": 10.668}, "sites": [["Cs", "8c", 0.25, 0.25, 0.25], ["Li", "4a", 0, 0, 0], ["Np", "4b", 0.5, 0.5, 0.5], ["Cl", "24e", 0.2434, 0, 0]], "relaxed_in": "r²SCAN+U (U = 1 eV on Np)", "starting_structure": "a calculated one from the Alexandria database"}, "ground_state": {"method": "r²SCAN+U", "program": "dft", "energy_above_hull_meV_per_atom": 3}, "notes_on_the_results": {"notes": ["By their coarse meshes of k-points, the list's energies can be several meV off.", "The magnetic order is undecided, since the lowest states are too close to rank with confidence. One of them has opposed spins and no net moment, and the values are for another. The spins lie 7.5 Å or more apart and hardly couple, so they would be paramagnetic at all but the lowest temperatures.", "This is the lowest state found from four collinear starts. The list's distances and energies, per Np, are from rougher runs with fewer k-points, on the structure relaxed from parallel spins. With the full k-points, and relaxed only where that promised a gain, the best other state lies within 0.1 meV per Np of it. In the rougher runs, an opposed order at 0.0 meV per Np has a gap in r²SCAN+U that is 0.06 eV wider than parallel spins'.", "An order of the f orbitals strains the crystal by up to 0.6% and shifts atoms by up to 0.02 Å, which is averaged out in the structure that is given.", "The electrons with a U may settle in several states, and this is the lowest that a search found in this cell. The orbitals with a U have less symmetry than the starting structure, and the atoms were free to follow. A run that starts from free atoms' orbitals, with high parallel spins, ends instead in another insulating state. That lies 74 meV per atom above the lowest state that a search of the orbitals finds, with both on a starting guess that a learned potential had relaxed and DFT hadn't."]}}